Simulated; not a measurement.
{"fragment": "Si3H8", "formula": "Si3H8", "face": "TaSi₂(10-12)", "about": "Part of a network of reactions for the thermal atomic layer deposition of TaSi2 on itself. The slab was cut from the crystal at rev-vdW-DF2's lattice (a = 4.800, c = 6.586 Å), and is 7.6 Å thick, with its lowest 52% of atoms held and Si outermost. In rev-vdW-DF2 it had the lowest surface energy of 24 endings of 6 low-index faces that aren't polar, each in its smallest cell, at chemical potentials midway between those of the film's equilibria with its two neighbouring solids. In rev-vdW-DF2's tests of this slab with Cl, CO and an adatom, a finer k-mesh than the energies' moved an energy of adsorption by up to 0.009 eV (0.6%), a wider cell (where the site was the same) by 0.01 eV (0.7%), and more held layers by 0.06 eV (3.8%), where the percentages are of those energies' mean size.", "method": "Plane-wave PAW DFT. rev-vdW-DF2 made the structures and vibrations, from starts that learned potentials proposed, and r²SCAN+rVV10, optB88-vdW and RPBE are single points on those structures. optB88-vdW is close kin to rev-vdW-DF2, so their agreement shows little, and RPBE has no dispersion, so it binds large fragments too weakly. A star marks what is adsorbed. Each fragment is alone in its cell on a clean face, where a film that grows is crowded and rough. Energies are electronic, with no zero-point energy unless they say so. The slab is Ta27Si60, with its lowest 45 atoms held, in a cell of 1.53 nm² by 25 Å, with a dipole correction. Its k-mesh is 2×2 shifted for structures and 3×3 shifted for energies, which are extrapolated from a Gaussian smearing of 0.2 eV. Each energy had a search for lower electronic states. rev-vdW-DF2's also tested for a magnet, and the other methods have spin only where it found one. Free molecules and solids were relaxed in rev-vdW-DF2 too, in cells and meshes of their own, and each method has one cutoff for them and the slab. Atoms count as bonded within 1.22 times the sum of their covalent radii plus 0.1 Å, and hollows of different stacking aren't told apart. Wavenumbers are with the slab held still, so by the reduced mass the stretch of a bond to one of its atoms is too low, by up to about half where that atom is much the lighter.", "search": "The learned potential PET-MAD relaxed 48 starts, which were made by bringing the free molecule down onto the face, and as that could put its centre on the slab, 48 more that were docked. It then tried 32 changes to the lowest. Another learned potential relaxed 96 more starts. DFT relaxed 4 of the proposed structures.", "known_errors": ["Against 9 binding energies of H, O and small molecules on Ru, Rh and Ir, derived from measurements, the mean absolute error was 0.33 eV (29% of the mean size) in rev-vdW-DF2, 0.49 (43%) in r²SCAN+rVV10, 0.33 (29%) in optB88-vdW and 0.29 (25%) in RPBE. In rev-vdW-DF2, all of them were too strong. RPBE's error is mostly that of NH₃ and two alkanes, which it binds too weakly or not at all. In rev-vdW-DF2, 7 differences between them of over 0.2 eV (0.61 on average) were 25% off, and 100% had the right sign. So rev-vdW-DF2 missed our pass mark (0.2 eV and 25%, with differences under 50% off and 85% right in sign). Trends between faces are barely tested. No measured case had a halogen, a precursor or a large ligand, or was on Mo or a compound.", "A random 75 early fragments were searched again, about three times as hard and from another seed. In rev-vdW-DF2 that found a state over 0.1 eV lower (3% of a mean formation energy) in 6 of them, by at most 0.8 eV. The larger ones among them had had about 50 to 65 starts on PET-MAD, where later ones have 112."], "first_starts_that_became_something_else_on_PET-MAD": {"SiH3SiHSiH3* + H*": 5, "SiH3SiH2SiH2* + H*": 4, "SiH3SiH2* + SiH3*": 2, "SiH3SiH2* + SiH2* + H*": 1}, "adsorption_energy_eV": {"reaction": "Si3H8(g) → Si3H8*", "rev-vdW-DF2": -1.15, "r²SCAN+rVV10": -1.23, "optB88-vdW": -1.01, "RPBE": -0.08, "range": "1.15 eV, 133% of their mean size (0.22 eV without RPBE)", "signs": "agree"}, "formation_energy_eV": {"reaction": "3 SiH4(g) → Si3H8* + 2 H2(g)", "rev-vdW-DF2": -0.99, "r²SCAN+rVV10": -1.04, "optB88-vdW": -0.82, "RPBE": 0.12, "range": "1.16 eV, 156% of their mean size (0.22 eV without RPBE)", "signs": "differ, but only by RPBE's"}, "desorption": {"about": "Whole, by detailed balance with an ideal gas, assuming that every collision sticks with no barrier, on 15 sites a nm². It may react sooner. The adsorbate's atoms vibrate harmonically on a rigid slab, with imaginary modes and those under 50 cm⁻¹ raised to that, which understates the entropy of what is loosely bound.", "°C": [200, 300, 400], "rev-vdW-DF2_zero_point_change_on_adsorbing_eV": -0.0, "free_energy_of_adsorption_at_10_Pa_eV": {"rev-vdW-DF2": [0.22, 0.51, 0.8], "r²SCAN+rVV10": [0.15, 0.44, 0.72], "optB88-vdW": [0.36, 0.65, 0.93]}, "log10_rate_constant_per_s": {"rev-vdW-DF2": [6.3, 8.4, 9.8], "r²SCAN+rVV10": [5.5, 7.7, 9.2], "optB88-vdW": [7.8, 9.6, 10.8], "range": [2.3, 1.9, 1.6]}, "unbound_at_this_structure_or_too_weakly_bound_for_a_rate_in": ["RPBE"]}, "in_rev-vdW-DF2": {"bonded": "Si to 1 Si and 2 Ta; H to 1 Ta (×2)", "bonds_to_the_slab_Å": {"Si1–Si(s)": [2.63], "Si1–Ta(s)": [2.71, 2.76], "H2–Ta(s)": [1.92], "H3–Ta(s)": [1.89]}, "own_bonds_Å": {"Si1–H2": 1.68, "Si1–H3": 1.73, "Si1–H4": 1.51, "Si1–Si5": 2.38, "Si5–H6": 1.5, "Si5–H7": 1.5, "Si5–Si8": 2.36, "Si8–H9": 1.49, "Si8–H10": 1.5, "Si8–H11": 1.5}, "bader_charge_e": -0.52, "bader_charges_e": {"Si1": 1.23, "Si5": 1.28, "Si8": 1.96}, "work_function_eV": {"clean": 4.94, "with_it": 4.82}, "d_band_centre_of_the_bonded_atoms_when_clean_eV": 0.62, "largest_move_of_a_slab_atom_Å": 0.14, "wavenumbers_cm-1": "41 57 76 91 149 163 180 253 373 381 442 476 492 518 570 606 660 669 710 842 892 900 918 981 1231 1350 1454 2024 2085 2122 2126 2137 2158", "structure_Å": "Si1 0.00 0.00 1.29; H2 0.95 -1.38 1.22; H3 -0.68 1.49 0.74; H4 -1.24 -0.57 1.93; Si5 1.28 1.02 3.01; H6 0.51 0.80 4.29; H7 1.33 2.50 2.77; Si8 3.43 0.09 3.28; H9 4.48 1.14 3.14; H10 3.54 -0.53 4.63; H11 3.67 -0.97 2.26; Ta(s) -0.32 1.22 -1.10; Ta(s) 1.03 -1.63 -0.68; Si(s) 2.13 0.82 -0.03"}, "doubts": ["Some of these results are doubtful; see the notes after them."], "notes_on_the_results": {"doubts": ["In DFT 3 of its 4 starts didn't stay whole, and the lowest of those became SiH3SiH2* + SiH2* + H*, so this minimum may be a high and short-lived one, whose energy is no guide to how strongly the face binds it."]}, "run_times": ["a search for a fragment's poses with the learned potential PET-MAD (98 atoms): 548 s on 16 vCPUs (AMD EPYC).", "relaxations with a learned potential, and not DFT (98 atoms): 16 s on one shared H100.", "rev-vdW-DF2 relaxation of a slab, 5 runs (87 to 98 atoms): 36 to 396 s each on 16 vCPUs (AMD EPYC).", "rev-vdW-DF2 single point on a slab, with a search for lower electronic states, 3 runs (87 to 98 atoms): 24 to 424 s each on 16 vCPUs (AMD EPYC).", "r²SCAN+rVV10 single point on a slab, with a search for lower electronic states, 2 runs (87 to 98 atoms): 135 to 293 s each on 16 vCPUs (AMD EPYC).", "optB88-vdW single point on a slab, with a search for lower electronic states, 2 runs (87 to 98 atoms): 43 to 87 s each on 16 vCPUs (AMD EPYC).", "RPBE single point on a slab, with a search for lower electronic states, 2 runs (87 to 98 atoms): 48 to 71 s each on 16 vCPUs (AMD EPYC).", "rev-vdW-DF2 force constants of an adsorbate by finite differences in the DFT code, 2 runs (98 atoms): 823 to 985 s each on 16 vCPUs (AMD EPYC, Intel Xeon)."]}